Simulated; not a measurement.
{"series": "Core levels after adsorption of ammonia and the primary amines, RNH2, on hydroxylated α-Al₂O₃(0001), with 15.3 bridging OH per nm²", "what_changes": "the group R", "about": "These values are gathered from the members' own records, and the series may have further members that aren't given here. A pair of members is compared in the methods that have both. The methods disagree on it if two put it in opposite orders, each by more than any stated margin, and it's otherwise too close to tell if one is within that margin. Signs are counted likewise. A percentage is null where the mean size is within the margin. Agreement between methods doesn't show that they're right.", "quantities": [{"quantity": "N 1s binding energy from the clean face's vacuum level, in eV", "methods_and_checks": ["Plane-wave PAW DFT in VASP 6.6.1, as the difference of total energies with and without a core hole, corrected on a surface for the hole's periodic images. Each functional takes the same structure, which r²SCAN+rVV10 in our DFT code relaxed, mostly from a learned potential's proposal. Each element's binding energies are tied to one measured line, so the functionals' agreement on their size shows little, and it's their changes between members that test them. The runs have a frozen core, and on our test molecules r²SCAN's 2p shifts of Al, Si, P and S were on average 6 to 7% larger than all-electron PySCF's, by up to 0.6 eV, and some metals' were off by as large a share or more. A small shift whose initial- and final-state parts nearly cancel can be off by a larger one. A member with unlike atoms of an element gives the sort that its note names. Unless the quantity names an element, that atom can be of another element from one member to the next, as the one that binds comes first. Outside metals each face has its own zero, its vacuum level, so a change of binding energy between faces includes that of their potentials, and spectra wouldn't show it as it stands. Members can differ in their site and coverage, and their own records have the known errors."], "members": [{"member": "BuNH2", "note": "1s of N in BuNH2 (which has no bond to the surface), bonded to 2 H and C", "r²SCAN": 403.86, "HSE06": 403.89, "PBEsol": 403.88}, {"member": "aniline", "note": "1s of N in aniline (which has no bond to the surface), bonded to 2 H and C", "r²SCAN": 404.77, "HSE06": 404.77, "PBEsol": 404.78}], "agreement": {"margin": 0.1, "all methods": {"on_each_member's_sign": {"agree": 2, "disagree": 0}, "on_each_pair's_order": {"agree": 1, "disagree": 0}}, "HSE06 against r²SCAN": {"on_each_member's_sign": {"agree": 2, "disagree": 0}, "on_each_pair's_order": {"agree": 1, "disagree": 0}, "mean_difference": 0.015, "mean_absolute_difference_as_percent_of_the_mean_size": 0.0, "mean_absolute_difference_in_changes_between_members_as_percent_of_their_mean_size": 3.3}, "PBEsol against r²SCAN": {"on_each_member's_sign": {"agree": 2, "disagree": 0}, "on_each_pair's_order": {"agree": 1, "disagree": 0}, "mean_difference": 0.015, "mean_absolute_difference_as_percent_of_the_mean_size": 0.0, "mean_absolute_difference_in_changes_between_members_as_percent_of_their_mean_size": 1.1}}}, {"quantity": "shift of the named atom's line from the free molecule's, in eV", "methods_and_checks": ["Plane-wave PAW DFT in VASP 6.6.1, as the difference of total energies with and without a core hole, corrected on a surface for the hole's periodic images. Each functional takes the same structure, which r²SCAN+rVV10 in our DFT code relaxed, mostly from a learned potential's proposal. Each element's binding energies are tied to one measured line, so the functionals' agreement on their size shows little, and it's their changes between members that test them. The runs have a frozen core, and on our test molecules r²SCAN's 2p shifts of Al, Si, P and S were on average 6 to 7% larger than all-electron PySCF's, by up to 0.6 eV, and some metals' were off by as large a share or more. A small shift whose initial- and final-state parts nearly cancel can be off by a larger one. A member with unlike atoms of an element gives the sort that its note names. Unless the quantity names an element, that atom can be of another element from one member to the next, as the one that binds comes first. Outside metals each face has its own zero, its vacuum level, so a change of binding energy between faces includes that of their potentials, and spectra wouldn't show it as it stands. Members can differ in their site and coverage, and their own records have the known errors."], "members": [{"member": "BuNH2", "note": "1s of N in BuNH2 (which has no bond to the surface), bonded to 2 H and C; counted from free BuNH2's N bonded to 2 H and C", "r²SCAN": -0.89, "HSE06": -0.9, "PBEsol": -0.91}, {"member": "aniline", "note": "1s of N in aniline (which has no bond to the surface), bonded to 2 H and C; counted from free aniline's N bonded to 2 H and C", "r²SCAN": -0.51, "HSE06": -0.51, "PBEsol": -0.53}], "agreement": {"margin": 0.1, "all methods": {"on_each_member's_sign": {"agree": 2, "disagree": 0}, "on_each_pair's_order": {"agree": 1, "disagree": 0}}, "HSE06 against r²SCAN": {"on_each_member's_sign": {"agree": 2, "disagree": 0}, "on_each_pair's_order": {"agree": 1, "disagree": 0}, "mean_difference": -0.005, "mean_absolute_difference_as_percent_of_the_mean_size": 0.7, "mean_absolute_difference_in_changes_between_members_as_percent_of_their_mean_size": 2.6}, "PBEsol against r²SCAN": {"on_each_member's_sign": {"agree": 2, "disagree": 0}, "on_each_pair's_order": {"agree": 1, "disagree": 0}, "mean_difference": -0.02, "mean_absolute_difference_as_percent_of_the_mean_size": 2.9, "mean_absolute_difference_in_changes_between_members_as_percent_of_their_mean_size": 0.0}}}, {"quantity": "C 1s binding energy from the clean face's vacuum level, in eV", "methods_and_checks": ["Plane-wave PAW DFT in VASP 6.6.1, as the difference of total energies with and without a core hole, corrected on a surface for the hole's periodic images. Each functional takes the same structure, which r²SCAN+rVV10 in our DFT code relaxed, mostly from a learned potential's proposal. Each element's binding energies are tied to one measured line, so the functionals' agreement on their size shows little, and it's their changes between members that test them. The runs have a frozen core, and on our test molecules r²SCAN's 2p shifts of Al, Si, P and S were on average 6 to 7% larger than all-electron PySCF's, by up to 0.6 eV, and some metals' were off by as large a share or more. A small shift whose initial- and final-state parts nearly cancel can be off by a larger one. A member with unlike atoms of an element gives the sort that its note names. Unless the quantity names an element, that atom can be of another element from one member to the next, as the one that binds comes first. Outside metals each face has its own zero, its vacuum level, so a change of binding energy between faces includes that of their potentials, and spectra wouldn't show it as it stands. Members can differ in their site and coverage, and their own records have the known errors."], "members": [{"member": "BuNH2", "note": "1s of C in BuNH2 (which has no bond to the surface), bonded to 2 H, N and C", "r²SCAN": 290.38, "HSE06": 290.4, "PBEsol": 290.37}, {"member": "aniline", "note": "1s of C in aniline (which has no bond to the surface), bonded to 2 C and N", "r²SCAN": 290.74, "HSE06": 290.8, "PBEsol": 290.77}], "agreement": {"margin": 0.1, "all methods": {"on_each_member's_sign": {"agree": 2, "disagree": 0}, "on_each_pair's_order": {"agree": 1, "disagree": 0}}, "HSE06 against r²SCAN": {"on_each_member's_sign": {"agree": 2, "disagree": 0}, "on_each_pair's_order": {"agree": 1, "disagree": 0}, "mean_difference": 0.04, "mean_absolute_difference_as_percent_of_the_mean_size": 0.0, "mean_absolute_difference_in_changes_between_members_as_percent_of_their_mean_size": 11.1}, "PBEsol against r²SCAN": {"on_each_member's_sign": {"agree": 2, "disagree": 0}, "on_each_pair's_order": {"agree": 1, "disagree": 0}, "mean_difference": 0.01, "mean_absolute_difference_as_percent_of_the_mean_size": 0.0, "mean_absolute_difference_in_changes_between_members_as_percent_of_their_mean_size": 11.1}}}]}